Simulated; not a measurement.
{"formula": "Pu2NBr3", "space_group": "C2/m", "property": "refractive index and optical absorption", "method": {"name": "r²SCAN+rVV10 by independent particles, moved to HSE06's gap, without excitons, local fields, phonons or spin–orbit coupling", "program": "dft", "known_error": "We have no test on magnets, and in our tests on 54 other crystals with direct gaps over 1.2 eV, it missed the refractive index measured below the gap by 3% on average."}, "notes": ["Spin–orbit coupling, which is left out, splits a partly filled f shell, and may change the gap and this spectrum markedly.", "The onsets share the error of HSE06's gap. We have no test on such magnets, and in our tests on four magnetic dioxides of actinides HSE06 missed the measured gap by 0.3 eV on average.", "Coordinates of k are in the reciprocal axes of the conventional cell.", "The remaining notes are on the crystal's structure and ground state.", "A partly filled 5f shell has several states in r²SCAN, and a calculation can end in one that is up to 0.1 eV per atom above the lowest, with another gap and another ranking of the magnetic orders.", "r²SCAN puts the filled 5f levels of plutonium too high and the empty ones too low, so the real gap may be much wider than r²SCAN's, as it was by 1.5 to 2 eV in our tests of three dioxides.", "The ground state's two gaps alone don't show whether spin–orbit coupling has inverted the bands.", "r²SCAN+rVV10 can choose the wrong magnetic order, or give one to a crystal that really has none."], "caution": "Some of these results are doubtful; see the notes after them.", "structure": {"cell": {"a": 16.696, "b": 3.938, "c": 10.931, "beta": 119.58}, "sites": [["Pu", "4i", 0.0839, 0, 0.4497], ["Pu", "4i", 0.3684, 0, 0.2161], ["N", "4i", 0.0723, 0, 0.6499], ["Br", "4i", 0.1604, 0, 0.0151], ["Br", "4i", 0.2699, 0, 0.3813], ["Br", "4i", 0.4499, 0, 0.7727]], "relaxed_in": "r²SCAN+rVV10", "starting_structure": "a calculated one from the Alexandria database"}, "values": {"refractive_index_at_long_wavelengths": 2.39, "electronic_permittivity": 5.74, "refractive_index_at_589_nm": 2.15, "refractive_index_at_589_nm_by_polarisation": {"along b": 2.02, "nearly perpendicular to the bc plane": 2.21, "at 3° from c": 2.37}, "birefringence_at_long_wavelengths": 0.224, "birefringence_at_589_nm": 0.352, "abbe_number": null, "onset_of_direct_absorption_at_1_per_μm_eV": 1.8, "onset_above_band_gap_eV": 0.26, "onset_of_direct_absorption_at_10_per_μm_eV": 1.87, "direct_absorption_at_589_nm_per_μm": 15, "efficiency_of_an_ideal_solar_cell_0.5_μm_thick_by_direct_absorption_percent": 22.5}, "ground_state": {"method": "r²SCAN+rVV10", "program": "dft", "energy_above_hull_meV_per_atom": 0, "magnetic_order": "ferromagnetic", "kind_of_order_is_decided_in_this_method": false}, "notes_on_the_results": {"notes": ["Every transition is moved up by 1.48 eV, which makes the least direct gap 1.77 eV, as in HSE06. The band gap in HSE06 is 1.54 eV, and without phonons nothing is absorbed between the two.", "The transition across r²SCAN+rVV10's least direct gap, at the zone-boundary point k = (0.5, 0.5, −0.5), is forbidden or nearly so: its Kane energy 2|p|²/m is under 0.01 eV. No transition at that point up to 3.0 eV higher has a mean Kane energy of 1 eV. But absorption is strong just above that gap, so the transition across the least direct gap doesn't describe the edge.", "Some polarisation reaches 1 per μm at 1.79 eV, and at 1.90 eV all of them do, a spread of 0.10 eV. The first polarisation lies along b and the last at 26° from a, 90° apart.", "Up to 9 eV, the mean ε₂, smoothed by 0.1 eV, has peaks of 4.1 at 2.0 eV and 3.2 at 2.5 eV.", "Light of 589 nm lies above the direct gap, so the index there is the real part of a complex one, which we haven't tested and which can change fast with the wavelength. The mean index doesn't rise from 656 nm to 486, where it is 3.04 and 2.30, so it has no Abbe number.", "Sunlight (AM1.5G) offers 27.7 mA/cm² above the band gap of 1.54 eV, of which a film 500 nm thick on a mirror, with no reflection at its front, absorbs 19.9 by direct transitions. With only the radiative loss of a perfect absorber with that gap, a film's efficiency would be 22.5%. That is as uncertain as the absorption near the edge.", "The shift exceeds the gap that it corrects, so the strength of the absorption near the edge is uncertain. Where that absorption is strong, the index is uncertain too, even at long wavelengths. In a magnet one shift for all transitions is crude, and those within an ion's own shell, which colour many such crystals, are missing. With Pu, spin–orbit coupling could lower the edge by anything from almost nothing to about 1.2 eV, and no value from this spectrum is corrected for that. If p, d or f levels of Pu form a band edge, spin–orbit coupling mixes them, which can brighten a weak or forbidden transition, though not one that parity forbids, and can shrink the spread between polarisations. r²SCAN+rVV10 misplaces the f levels of Pu, so the transitions from or to them are unreliable.", "The remaining notes are on the crystal's structure and ground state.", "The crystal's strongest bonds, judged by their lengths, formed layers before its relaxation, and now form a three-dimensional network.", "The ground state's moments on plutonium are the spins alone, without the orbital moments that spin–orbit coupling brings. The real moments on plutonium, and their order, may be quite different, or they may vanish.", "The magnetic order is undecided, since the lowest states are too close to rank with confidence."]}, "run_times": {"this_property": ["HSE06 single point with band energies, 2 runs (12 atoms, 24 k-points, bands at 1 k-point, spin-polarised): 8.4 to 9.8 min each on 16 vCPUs (Intel Xeon).", "PBEsol+U single point, 2 runs (12 atoms, 12 k-points, spin-polarised): 48 to 99 s each on 4 vCPUs (Intel Xeon).", "PBEsol+U search for the lowest filling of the orbitals (12 atoms, 12 k-points, spin-polarised, light settings): 12 min on 4 vCPUs (Intel Xeon).", "r²SCAN+rVV10 single point with independent-particle optics, 2 runs (12 atoms, 160 k-points, spin-polarised): 7.3 min (1 k-point for the optics, 64 empty bands) and 45 min (105 empty bands, k·p interpolation between the k-points) on 16 vCPUs (Intel Xeon).", "Together these used 20 vCPU-hours."]}}